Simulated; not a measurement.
{"formula": "PbCeAg2Cl8", "space_group": "P2/m", "property": "orbital make-up of the electronic states", "method": {"name": "r²SCAN+rVV10, with Löwdin's projections of the states", "program": "our DFT code", "known_error": "In our tests on 61 crystals, our DFT code and VASP agreed within 0.05 eV on a centre and 1 point on a share nine times in ten, but another choice of orbitals often changes a share by 10 to 60% of itself, and typically moves a centre by 0.1 eV, or by 0.3 for an early metal's d and 0.7 for a metal's p."}, "notes": ["Our DFT code projects the states on free atoms' orbitals, made orthogonal by Löwdin's method, and our own script averages over energy, so counts and shares are approximate.", "A shell's centre is the mean energy of the middle 80% of its filled states, over all its element's atoms, and its marks are the means around their 10% and 90% points. Its count includes its share of the bonds, so a formally empty shell has one too.", "Energies are from the valence-band top, and states are counted down to −12 eV, or −17 for Pb 6s, Pb 6p, Ce 5d and Cl 3p. A shell may have gaps between its marks, so its centre is a mean and needn't be a level. Weight in a distant band can pull a mark far out, and the centre too.", "The shares of the highest filled and the lowest empty state are means over any states that are degenerate with them. Those within 0.3 eV can differ, since a flatter band nearby can outweigh that state.", "The rest of the states lies in shells that aren't named, such as most elements' outer s, or in no orbital, as between the atoms. Most metals' empty p shells aren't projected on, so their neighbours' counts and shares take in part of that weight.", "The d shell of Ce is wide enough to take in part of the neighbours' states, so its weight in the filled states can be too high.", "These states are calculated without spin–orbit coupling, which would split Ce 4f and Pb 6p.", "The remaining notes are on the crystal's structure and ground state.", "r²SCAN+rVV10 puts Cu's and Ag's filled d levels too high, so such a compound's gap is typically 1 to 2 eV too narrow, and can close."], "structure": {"cell": {"a": 6.16, "b": 8.361, "c": 6.378, "beta": 91.68}, "sites": [["Ag", "2i", 0, 0.2444, 0], ["Pb", "1g", 0.5, 0, 0.5], ["Ce", "1h", 0.5, 0.5, 0.5], ["Cl", "2m", 0.2352, 0, 0.1399], ["Cl", "2n", 0.2383, 0.5, 0.1644], ["Cl", "4o", 0.2563, 0.271, 0.6585]], "relaxed_in": "r²SCAN+rVV10", "starting_structure": "a calculated one from the Alexandria database"}, "values": {"filled_shells": {"Ag 4d": {"electrons_per_atom": 9.9, "centre_eV": -1.99, "lower_mark_eV": -3.6, "upper_mark_eV": -0.6}, "Pb 6s": {"electrons_per_atom": 2.0, "centre_eV": -6.55, "lower_mark_eV": -8.3, "upper_mark_eV": -1.2}, "Pb 6p": {"electrons_per_atom": 1.2, "centre_eV": null, "lower_mark_eV": null, "upper_mark_eV": -1.8}, "Ce 5d": {"electrons_per_atom": 1.9, "centre_eV": null, "lower_mark_eV": null, "upper_mark_eV": -1.9}, "Ce 4f": {"electrons_per_atom": 1.0, "centre_eV": -1.84, "lower_mark_eV": -3.4, "upper_mark_eV": -0.3}, "Cl 3p": {"electrons_per_atom": 5.4, "centre_eV": -2.86, "lower_mark_eV": -4.2, "upper_mark_eV": -1.1}}, "shares_within_0.3_eV_of_the_valence_band_top_percent": {"Cl 3p": 53, "Ag 4d": 37, "Ce 4f": 4, "Pb 6s": 3, "Ce 5d": 1, "the rest": 2}, "shares_within_0.3_eV_of_the_conduction_band_bottom_percent": {"Ce 4f": 96, "Cl 3p": 3}, "shares_of_the_highest_filled_state_percent": {"Cl 3p": 58, "Ag 4d": 23, "Ce 4f": 9, "Pb 6s": 8, "the rest": 1}, "shares_of_the_lowest_empty_state_percent": {"Ce 4f": 100}}, "ground_state": {"method": "r²SCAN+rVV10", "program": "our DFT code", "energy_above_hull_meV_per_atom": 53, "magnetic_order": "none"}, "notes_on_the_results": {"notes": ["Part of Pb 6p lies far down, among the s bands, which pull its lower mark down to −14.8 eV, and can pull its centre too, which comes out at −5.14 eV, so neither is given as a value.", "Part of Ce 5d lies far down, among the s bands, which pull its lower mark down to −15.3 eV, and can pull its centre too, which comes out at −5.30 eV, so neither is given as a value.", "The remaining notes are on the crystal's structure and ground state.", "The crystal's relaxation began in space group P-1 with 12 atoms in the primitive cell, and ended within 0.03 Å of the higher symmetry of space group P2/m."]}, "run_times": {"this_property": ["Our DFT code, r²SCAN+rVV10 single point with density of states (12 atoms, 100 k-points, 567-point k-mesh for the density of states): 72 s on 16 vCPUs (Intel Xeon)."]}}